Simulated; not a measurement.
{"material": "amorphous SiO₂/largely crystalline HfO₂ with an oxide layer of 50% Ca and 50% Zr", "family": "dipole layers between amorphous silica and largely crystalline hafnia", "design": {"dopant": "Zr", "codopant": "Ca", "share": 50}, "added_cations_1e14_per_cm2": {"Ca": 3.63, "Zr": 3.63}, "method": "Learned potentials made this structure. NEP89 quenched the two films, and PET-MAD relaxed them, and then, with every mass set to 25 u, melted the middle of the stack at 5000 K, held it at 3200 K for 4.5 ps, cooled it to 1400 K in 9 ps and then to 100 K, and relaxed it. r²SCAN at 500 eV (PAW, Γ point, dipole correction) then relaxed it for up to 12 steps, towards 0.12 eV/Å. Atoms tagged 0 stayed where the potentials put them, and those tagged 2 moved as one body. The undoped stacks' and crystalline oxides' values were calculated beforehand in the DFT code, with the same PAW files. A threshold shift is the vacuum step of a blank, which is the same stack with a layer of HfO₂, less this stack's.", "check_against_measurements": "This method missed its check: for six elements, differences between mean shifts were 0.32 V off, where 0.25 was allowed and predicting no change gives 0.44. That supports a large change's direction, and not its size. The other quantities are unchecked. No measured shift was compared for Ca. No measured shift was compared for Zr.", "limits": "There is no silicon channel, gate metal or fixed charge, and the layer was put at the interface by hand. The potentials have no explicit long-range electrostatics. PET-MAD's energies favour large dipoles more than r²SCAN's do, so it probably exaggerates differences between layers. The slab's free faces can set its gap. The melt's height is fixed by an assumed volume for each oxide, which the added thickness mostly repeats.", "note": "This is one small glass. Its step scatters from glass to glass by 0.6 to 1.2 V, depending on the layer, so only the mean of many is a prediction. A state's shares are as the DFT code divides it among the atoms, and another division would give other shares.", "zero_of_the_shifts": "The blank only adds HfO₂ to HfO₂, which should shift nothing, yet its vacuum step lies 0.26 ± 0.05 V from that of the stack with no layer, for an unknown cause. So the zero of these shifts is unsure by about that much, and those from the blank were mostly more negative than the measured ones.", "threshold_shift_of_all_cells_V": {"mean": -0.482, "standard_error": 0.075, "cells": 127, "mean_from_the_stack_with_no_layer": -0.213}, "r2SCAN": {"vacuum_step_hafnia_less_silica_eV": -0.81, "slab_gap_eV": 4.125, "highest_filled_state_shares": {"O": 0.94, "Si": 0.0, "Hf": 0.05, "Zr": 0.0, "Ca": 0.0}, "lowest_empty_state_shares": {"O": 0.41, "Si": 0.0, "Hf": 0.59, "Zr": 0.0, "Ca": 0.0}, "threshold_shift_V": -1.012, "largest_force_left_eV_per_angstrom": 0.106, "dopants": {"Ca": {"effective_coordination_number": 4.78, "oxygen_bond_angstrom": 2.386, "share_of_its_oxygens_on_Si": 0.65, "share_of_its_oxygens_on_Hf": 0.29}, "Zr": {"effective_coordination_number": 4.87, "oxygen_bond_angstrom": 2.059, "share_of_its_oxygens_on_Si": 0.44, "share_of_its_oxygens_on_Hf": 0.56}}, "Si_O_Si_bridges": 38, "oxygens_on_one_Si": 20, "O_O_bonds": 0}, "structure_from_the_learned_potentials": {"cell_angstrom": [10.5, 10.5, 29.0], "elements": "O O Si O O O O O O Si Si Si Si O O Si O Si O O O Si Si O O Si O O Si O O O O Si O Si Si O O Si O O O O O O O O Si O O O Si O O O O Si Si Si Si O Si Si O O O O O Si O O Hf O O Hf O Hf Hf O O O Hf Hf O O Hf O Hf O Hf O O O Hf O Hf O O O O O Hf O O O O O O O O O O O O O O O O Hf O O Hf Hf O O O Hf O O Hf Hf O O O Hf O O Hf Hf O Hf Hf Hf Zr Ca Zr Zr Ca O O Ca O O O Zr O O O O Ca O O O", "tags": "11001001010010001110111011101010100111100110100101100101011000010011101021212121212121112222221211111221222211121111211111121122221122221221212211111111111111111111", "positions_angstrom": [[6.367, 5.927, 14.314], [4.246, 8.548, 10.031], [0.344, 5.976, 6.309], [9.718, 9.804, 5.497], [2.527, 3.924, 12.21], [4.152, 6.838, 7.995], [7.251, 0.693, 5.381], [7.709, 3.598, 11.148], [0.529, 8.757, 7.616], [8.346, 10.009, 10.872], [0.458, 9.596, 8.988], [3.5, 6.407, 6.568], [6.06, 4.297, 14.433], [6.832, 5.11, 6.859], [0.654, 3.058, 8.04], [5.507, 4.121, 6.727], [7.057, 10.2, 9.861], [3.332, 3.439, 13.566], [7.964, 5.541, 9.274], [6.113, 8.684, 8.001], [1.791, 2.149, 10.325], [4.682, 3.958, 9.668], [7.285, 5.078, 10.666], [4.323, 5.068, 6.112], [2.667, 7.404, 11.79], [5.236, 7.122, 14.628], [8.483, 1.13, 14.853], [5.189, 3.599, 8.235], [0.557, 2.084, 9.299], [5.562, 2.706, 5.855], [7.478, 3.588, 14.395], [8.28, 10.356, 7.585], [9.938, 4.862, 15.279], [6.818, 10.139, 8.268], [4.544, 0.043, 5.465], [2.827, 3.247, 10.8], [7.147, 0.77, 15.669], [4.894, 4.036, 13.27], [8.403, 0.98, 11.59], [5.759, 1.071, 6.018], [3.595, 9.379, 7.616], [5.21, 4.038, 15.78], [4.379, 2.672, 10.644], [9.48, 6.137, 7.238], [3.127, 4.49, 9.74], [8.721, 3.647, 7.589], [3.735, 7.748, 5.606], [9.615, 9.52, 9.952], [0.486, 8.895, 5.982], [9.761, 2.52, 10.103], [7.284, 6.2, 11.785], [1.92, 6.02, 6.786], [4.563, 8.34, 8.42], [9.727, 2.93, 12.767], [1.916, 9.595, 5.537], [5.652, 5.043, 10.357], [0.292, 7.362, 5.412], [2.857, 8.79, 11.003], [9.445, 6.027, 16.304], [8.717, 0.44, 6.113], [3.476, 9.358, 5.987], [0.119, 4.393, 5.83], [10.071, 3.192, 6.824], [8.9, 2.515, 11.464], [9.642, 1.796, 6.112], [0.574, 0.648, 8.612], [1.676, 9.137, 9.943], [5.629, 8.151, 13.449], [3.776, 6.498, 14.488], [8.234, 5.179, 7.726], [8.48, 7.264, 15.654], [5.866, 0.78, 7.615], [6.683, 5.944, 22.092], [3.364, 1.832, 13.591], [4.934, 7.057, 21.801], [7.245, 8.268, 17.168], [6.682, 4.57, 23.564], [5.076, 0.042, 19.352], [1.436, 3.28, 23.192], [5.714, 1.251, 15.09], [3.185, 4.571, 23.563], [0.747, 9.25, 14.185], [8.434, 8.53, 23.188], [3.245, 4.902, 16.451], [1.437, 9.785, 21.605], [8.54, 9.854, 17.859], [8.559, 1.822, 18.656], [10.366, 5.827, 19.865], [3.183, 5.944, 22.089], [3.183, 9.82, 23.564], [10.184, 0.697, 22.088], [10.184, 4.573, 23.565], [3.184, 2.13, 23.619], [6.684, 7.38, 23.617], [1.442, 10.404, 19.27], [1.435, 4.534, 21.608], [9.394, 2.968, 14.716], [0.146, 6.845, 17.042], [3.221, 0.421, 20.07], [8.11, 7.478, 18.858], [6.974, 0.48, 19.935], [8.432, 4.535, 21.609], [8.434, 3.28, 23.192], [2.63, 8.773, 18.587], [10.184, 2.132, 23.616], [3.183, 7.379, 23.614], [4.934, 1.808, 21.801], [10.184, 7.383, 23.616], [0.745, 1.591, 14.951], [6.605, 5.63, 20.016], [0.277, 8.581, 19.421], [8.432, 9.784, 21.604], [1.106, 0.163, 17.302], [9.956, 0.557, 19.869], [7.074, 1.499, 17.15], [4.289, 0.267, 17.438], [8.433, 7.059, 21.8], [9.64, 2.312, 16.989], [9.735, 3.409, 19.424], [8.904, 9.117, 19.654], [4.477, 4.428, 18.038], [7.293, 3.364, 19.102], [1.205, 2.151, 16.948], [6.684, 0.694, 22.091], [2.882, 6.834, 17.024], [2.571, 5.736, 19.778], [10.183, 9.823, 23.558], [1.435, 8.53, 23.188], [4.934, 9.782, 21.607], [1.435, 1.811, 21.801], [8.467, 5.142, 19.306], [1.162, 4.031, 19.547], [4.935, 4.532, 21.606], [6.685, 2.13, 23.617], [6.684, 9.821, 23.563], [4.934, 8.528, 23.19], [1.528, 4.398, 17.585], [8.434, 1.811, 21.8], [3.184, 0.694, 22.092], [1.478, 7.021, 18.594], [1.434, 7.06, 21.799], [5.444, 3.975, 19.614], [10.183, 5.945, 22.092], [4.935, 3.279, 23.19], [3.868, 8.796, 16.926], [5.092, 10.408, 13.338], [2.06, 0.145, 13.995], [4.951, 2.19, 16.926], [9.895, 10.002, 15.811], [2.514, 4.266, 14.679], [5.487, 7.596, 16.161], [4.621, 6.372, 11.996], [7.202, 9.649, 15.671], [5.606, 8.846, 18.301], [8.045, 9.005, 12.084], [8.107, 7.351, 13.256], [8.465, 5.276, 17.362], [1.55, 2.114, 18.989], [9.833, 6.817, 13.074], [3.093, 2.614, 16.502], [1.452, 7.031, 13.699], [3.04, 9.974, 12.137], [3.422, 9.657, 15.101], [5.037, 2.08, 18.999]]}, "structure_after_r2SCAN": {"cell_angstrom": [10.5, 10.5, 29.0], "elements": "O O Si O O O O O O Si Si Si Si O O Si O Si O O O Si Si O O Si O O Si O O O O Si O Si Si O O Si O O O O O O O O Si O O O Si O O O O Si Si Si Si O Si Si O O O O O Si O O Hf O O Hf O Hf Hf O O O Hf Hf O O Hf O Hf O Hf O O O Hf O Hf O O O O O Hf O O O O O O O O O O O O O O O O Hf O O Hf Hf O O O Hf O O Hf Hf O O O Hf O O Hf Hf O Hf Hf Hf Zr Ca Zr Zr Ca O O Ca O O O Zr O O O O Ca O O O", "tags": "11001001010010001110111011101010100111100110100101100101011000010011101021212121212121112222221211111221222211121111211111121122221122221221212211111111111111111111", "positions_angstrom": [[6.48, 5.975, 14.266], [4.257, 8.55, 10.023], [0.344, 5.976, 6.309], [9.718, 9.804, 5.497], [2.588, 3.947, 12.196], [4.152, 6.838, 7.995], [7.251, 0.693, 5.381], [7.695, 3.6, 11.144], [0.529, 8.757, 7.616], [8.354, 10.032, 10.862], [0.458, 9.596, 8.988], [3.5, 6.407, 6.568], [6.164, 4.346, 14.361], [6.832, 5.11, 6.859], [0.654, 3.058, 8.04], [5.507, 4.121, 6.727], [7.06, 10.212, 9.857], [3.435, 3.472, 13.527], [7.96, 5.537, 9.267], [6.113, 8.684, 8.001], [1.738, 2.176, 10.357], [4.671, 3.959, 9.661], [7.276, 5.079, 10.657], [4.323, 5.068, 6.112], [2.695, 7.434, 11.784], [5.342, 7.161, 14.585], [8.599, 1.186, 14.826], [5.189, 3.599, 8.235], [0.536, 2.084, 9.294], [5.562, 2.706, 5.855], [7.581, 3.637, 14.314], [8.28, 10.356, 7.585], [10.04, 4.965, 15.172], [6.818, 10.139, 8.268], [4.544, 0.043, 5.465], [2.819, 3.25, 10.784], [7.243, 0.861, 15.623], [4.99, 4.075, 13.212], [8.408, 0.997, 11.589], [5.759, 1.071, 6.018], [3.595, 9.379, 7.616], [5.324, 4.123, 15.716], [4.361, 2.658, 10.611], [9.48, 6.137, 7.238], [3.115, 4.482, 9.712], [8.721, 3.647, 7.589], [3.735, 7.748, 5.606], [9.616, 9.528, 9.943], [0.486, 8.895, 5.982], [9.706, 2.508, 10.042], [7.298, 6.217, 11.757], [1.92, 6.02, 6.786], [4.563, 8.34, 8.42], [9.785, 2.958, 12.696], [1.916, 9.595, 5.537], [5.642, 5.039, 10.351], [0.292, 7.362, 5.412], [2.876, 8.814, 10.99], [9.561, 6.135, 16.199], [8.717, 0.44, 6.113], [3.476, 9.358, 5.987], [0.119, 4.393, 5.83], [10.071, 3.192, 6.824], [8.9, 2.531, 11.436], [9.642, 1.796, 6.112], [0.574, 0.648, 8.612], [1.685, 9.146, 9.938], [5.718, 8.19, 13.412], [3.89, 6.525, 14.427], [8.234, 5.179, 7.726], [8.594, 7.368, 15.544], [5.866, 0.78, 7.615], [6.836, 6.072, 21.997], [3.474, 1.868, 13.555], [5.087, 7.185, 21.706], [7.359, 8.347, 17.089], [6.835, 4.699, 23.469], [5.227, 0.176, 19.263], [1.589, 3.408, 23.097], [5.84, 1.403, 15.02], [3.338, 4.699, 23.468], [0.896, 9.263, 14.18], [8.587, 8.658, 23.093], [3.372, 5.017, 16.376], [1.59, 9.914, 21.51], [8.672, 9.931, 17.732], [8.688, 1.965, 18.579], [10.517, 5.956, 19.766], [3.336, 6.072, 21.995], [3.336, 9.949, 23.469], [10.337, 0.825, 21.993], [10.337, 4.702, 23.47], [3.337, 2.258, 23.524], [6.837, 7.508, 23.522], [1.583, 10.527, 19.181], [1.588, 4.663, 21.513], [9.49, 3.042, 14.658], [0.269, 6.957, 16.922], [3.371, 0.535, 19.976], [8.252, 7.591, 18.783], [7.148, 0.593, 19.829], [8.585, 4.663, 21.514], [8.587, 3.408, 23.097], [2.755, 8.882, 18.51], [10.337, 2.26, 23.521], [3.336, 7.508, 23.52], [5.087, 1.937, 21.707], [10.337, 7.511, 23.521], [0.862, 1.649, 14.872], [6.745, 5.766, 19.925], [0.397, 8.712, 19.315], [8.585, 9.913, 21.509], [1.243, 0.264, 17.212], [10.086, 0.686, 19.764], [7.193, 1.593, 17.097], [4.436, 0.371, 17.367], [8.586, 7.188, 21.706], [9.763, 2.458, 16.894], [9.874, 3.548, 19.322], [9.026, 9.254, 19.547], [4.61, 4.542, 17.951], [7.431, 3.509, 19.006], [1.321, 2.248, 16.854], [6.837, 0.822, 21.997], [2.994, 6.949, 16.944], [2.726, 5.864, 19.686], [10.336, 9.951, 23.463], [1.588, 8.658, 23.093], [5.087, 9.91, 21.512], [1.588, 1.94, 21.706], [8.608, 5.284, 19.211], [1.305, 4.141, 19.459], [5.088, 4.661, 21.511], [6.838, 2.258, 23.523], [6.838, 9.949, 23.468], [5.088, 8.656, 23.096], [1.654, 4.524, 17.512], [8.587, 1.939, 21.706], [3.337, 0.822, 21.997], [1.597, 7.131, 18.509], [1.587, 7.188, 21.705], [5.582, 4.118, 19.522], [10.336, 6.074, 21.997], [5.088, 3.407, 23.095], [4.011, 8.885, 16.878], [5.206, 10.445, 13.348], [2.172, 0.18, 13.948], [5.069, 2.306, 16.861], [10.031, 10.069, 15.756], [2.625, 4.315, 14.637], [5.598, 7.621, 16.116], [4.656, 6.433, 11.977], [7.184, 9.741, 15.62], [5.738, 8.952, 18.227], [8.066, 9.034, 12.074], [8.173, 7.366, 13.21], [8.569, 5.407, 17.262], [1.674, 2.217, 18.901], [9.901, 6.864, 12.963], [3.212, 2.72, 16.456], [1.489, 7.022, 13.678], [3.097, 10.01, 12.098], [3.583, 9.735, 15.041], [5.188, 2.213, 18.928]]}, "run_times": ["melt and quench of 2 cells with the learned potential PET-MAD, 64 runs (164 atoms): 1,963 to 5,732 s each on 4 vCPUs (AMD EPYC, Intel Xeon).", "r²SCAN relaxation, 127 runs (164 atoms): 104 to 916 s each on 16 vCPUs (AMD EPYC, Intel Xeon).", "HSE06 single point, 4 runs (164 atoms): 477 to 692 s each on 16 vCPUs (AMD EPYC, Intel Xeon)."]}